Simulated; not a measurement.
{"formula": "Zr2Ni6Al", "space_group": "P-3m1", "property": "Bader charges", "method": {"name": "r²SCAN, with Bader's analysis of the density", "program": "our DFT code", "known_error": "In our tests on over 100 crystals, our DFT code's and VASP's mean charges of an element differed by 0.01 e in the median, and by about 0.3 e at most, in perchlorates, where our DFT code's match a calculation with all the electrons."}, "notes": ["A Bader charge is not an oxidation state: in a salt it's usually smaller, and in an alloy it also counts how the atoms share the space.", "Our own script averages the atoms' charges, and gives any maximum of the density on a bond between two like atoms of a non-metal or metalloid to those atoms.", "Electrons between the atoms, as in an electride, count as an atom's unless the density has a maximum there."], "structure": {"cell": {"a": 5.047, "c": 5.428}, "sites": [["Zr", "2d", "1/3", "2/3", 0.1623], ["Ni", "6i", 0.1752, 0.8248, 0.6711], ["Al", "1a", 0, 0, 0]], "relaxed_in": "r²SCAN", "starting_structure": "a calculated one from the Alexandria database"}, "values": {"mean_charges_e": {"Zr": 1.64, "Ni": -0.84, "Al": 1.75}, "mean_basin_volumes_Å3": {"Zr": 13.4, "Ni": 14.4, "Al": 6.3}}, "ground_state": {"method": "r²SCAN", "program": "our DFT code", "energy_above_hull_meV_per_atom": 74, "magnetic_order": "none"}, "run_times": {"this_property": ["Our DFT code, r²SCAN single point with Bader charges (9 atoms, 900 k-points): 38 s on 4 vCPUs (Intel Xeon)."]}}